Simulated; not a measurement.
{"material": "Fm-3m ThSe(100) on Pm-3m MgAg(100)", "family": "joints between two conductors", "design": {"substrate": "MgAg", "film": "ThSe", "fit": 1}, "method": "One abrupt interface between two stoichiometric slabs in vacuum, at 0 K, with the film strained to the substrate. Indices are on the axes of each space group's standard setting. Each crystal was relaxed beforehand in r²SCAN+rVV10 in VASP. The learned potential PET-MAD ranked its faces and endings, and with D3 chose the arrangement, and but for magnetic metals and some other magnets set the film's thinning and inner displacements and each slab's far face, which DFT holds as they are. r²SCAN+rVV10 in our DFT code (PAW, 480 eV, dipole correction) relaxed up to 6 Å on each side of the interface, and the same atoms of each slab alone, for up to three pairs of endings. The values are those of the pair with the highest work of separation less the cost of its two cuts, which is the potential's less what the bare slabs gain in DFT.", "check_against_measurements": {"summary": "The works were compared with published values for 30 pairs. The 6 pairs of solid elements, whose values rest on estimated surface energies, were 0.27 J/m² off (root mean square), but the 24 of a metal on a carbide, nitride or boride, mostly measured as liquid drops and then raised by 28% (the median by which the solid metals' calculated surface energies exceed their liquids' measured surface tensions), were 1.3 J/m² too high on average, and their differences hardly beat predicting none (1.15 against 1.26 J/m²). The work functions of 41 faces, nearly all of elements, were 0.31 eV off, and 0.11 eV too low on average. Works between other compounds, and the distance, are unchecked. About a fifth of the library was added after this comparison: most of its magnets, ordered alloys and semimetals, every crystal of over 24 atoms, and those with Pr, Nd or a noble gas.", "properties": {"work of separation": {"bar": "missed, with an error in a change of 1.18 J/m², against a bar of 0.45 and 1.44 for predicting no change", "least_change_taken_as_resolved": "1.45 J/m²"}, "contact potential": {"bar": "missed, with an error in a change of 0.41 eV, against a bar of 0.30 and 0.82 for predicting no change", "least_change_taken_as_resolved": "0.45 eV"}}}, "warnings": ["Nothing tests how far the two crystals would react in time, or whether this interface could be grown. Other faces, endings or oxygen contents can give very different values."], "substrate": {"formula": "MgAg", "space_group": "Pm-3m", "lattice_lengths_A": [3.286, 3.286, 3.286], "face": "(100)", "cells_in_the_ending": 1, "outer_planes_before_relaxing": "Ag, Mg at 1.6 Å", "on_the_relaxed_bare_face": "each element's outermost atom lies at a depth of 0.0 Å for Ag and 1.5 Å for Mg", "bare_work_function_eV": 4.28}, "film": {"formula": "ThSe", "space_group": "Fm-3m", "lattice_lengths_A": [5.926, 5.926, 5.926], "face": "(100)", "cells_in_the_ending": 1, "outer_planes_before_relaxing": "ThSe, ThSe at 3.0 Å", "on_the_relaxed_bare_face": "each element's outermost atom lies at a depth of 0.0 Å for Se and 0.7 Å for Th", "note": "The lattice lengths are the unstrained crystal's, and the bare levels the strained film's.", "bare_work_function_eV": 2.74}, "fit": "5 cells of ThSe(100) on 8 of MgAg(100), with [031] along [011], in 86.4 Å² and 104 atoms; the film is strained by −0.8% and −0.8% in the plane and +0.5% along its normal", "values": {"work_of_separation_J_per_m2": 1.27, "shortest_distance_across_A": 2.74, "contact_potential_eV": -1.54}, "standard_errors": {}, "definitions": {"work_of_separation_J_per_m2": "The energy to part the interface into two relaxed slabs, with the film still strained.", "shortest_distance_across_A": "The shortest distance between an atom of the substrate and one of the film.", "contact_potential_eV": "The film's work function less the substrate's, on the bare faces that join."}, "search": ["the learned potential PET-MAD, with D3's dispersion, relaxed 32 placings of 2 pairs of endings, and has a work of separation of 1.12 J/m² for this one", "MgAg ends, before relaxing and in one cell of its face, in Ag, Mg at 1.6 Å", "ThSe ends, before relaxing and in one cell of its face, in ThSe, ThSe at 3.0 Å"], "other_endings": ["in the same DFT with MgAg ending in Mg, Ag at 1.6 Å, which ranks 0.40 J/m² behind: contact potential −0.83 eV and work of separation 0.88 J/m², with a bare work function of 3.56 eV for MgAg and Se–Mg nearest across (its joined cell's furthest atom, of Mg, moved 0.31 Å)"], "bonding": "shortest distance across 2.74 Å (Se–Ag, the film's atom first); contacts within 1.17 times their covalent radii and 0.7 Å of both atoms' shortest: Se–Ag 4.6 per nm² at 2.74–2.92 Å, Th–Ag 9.3 per nm² at 3.08–3.58 Å", "structure": {"cell_A": [[6.572, 6.572, 0.0], [-6.572, 6.572, 0.0], [0.0, 0.0, 38.4]], "symbols": "Mg Ag Mg Ag Mg Ag Mg Ag Mg Ag Mg Ag Mg Ag Mg Ag Mg Ag Mg Ag Mg Ag Mg Ag Mg Ag Mg Ag Mg Ag Mg Ag Mg Ag Mg Ag Mg Ag Mg Ag Mg Ag Mg Ag Mg Ag Mg Ag Mg Ag Mg Ag Mg Ag Mg Ag Mg Ag Mg Ag Mg Ag Mg Ag Th Se Th Se Th Se Th Se Th Se Th Se Th Se Th Se Th Se Th Se Th Se Th Se Th Se Th Se Th Se Th Se Th Se Th Se Th Se Th Se", "substrate_atoms": 64, "positions_from_the_learned_potential_A": [[3.29, 9.86, 7.54], [-1.64, 4.93, 9.08], [3.29, 9.86, 10.75], [-1.64, 4.93, 12.35], [3.29, 9.86, 13.99], [-1.65, 4.95, 15.58], [-3.31, 3.33, 17.22], [-1.57, 4.99, 18.64], [-3.29, 6.57, 7.54], [-1.64, 8.22, 9.08], [-3.29, 6.57, 10.75], [-1.64, 8.21, 12.35], [-3.29, 6.57, 13.99], [-1.65, 8.22, 15.63], [-3.32, 6.6, 17.27], [-1.5, 8.19, 18.81], [6.57, 6.57, 7.54], [1.64, 1.64, 9.08], [0.0, 13.14, 10.75], [1.64, 1.64, 12.35], [0.0, 0.0, 13.99], [-4.95, 8.19, 15.6], [6.53, 6.55, 17.33], [1.59, 1.64, 18.84], [-0.0, 3.29, 7.54], [1.64, 4.93, 9.08], [0.0, 3.29, 10.75], [1.64, 4.93, 12.35], [-0.0, 3.29, 13.99], [1.66, 4.93, 15.6], [0.01, 3.26, 17.17], [1.64, 4.82, 18.75], [-0.0, 6.57, 7.54], [1.64, 8.22, 9.08], [0.0, 6.57, 10.75], [1.64, 8.21, 12.35], [-0.0, 6.57, 13.99], [1.66, 8.22, 15.62], [0.06, 6.61, 17.21], [1.72, 8.3, 18.85], [-0.0, 9.86, 7.54], [-4.93, 4.93, 9.08], [0.0, 9.86, 10.75], [1.64, 11.5, 12.35], [-0.0, 9.86, 13.99], [-4.95, 4.95, 15.63], [0.02, 9.87, 17.31], [-4.98, 5.02, 18.87], [3.29, 3.29, 7.54], [4.93, 4.93, 9.08], [-3.29, 9.86, 10.75], [4.93, 4.93, 12.35], [3.29, 3.29, 13.99], [-1.64, 11.5, 15.65], [-3.29, 9.8, 17.25], [-1.75, 11.34, 18.87], [3.29, 6.57, 7.54], [-1.64, 1.64, 9.08], [3.29, 6.57, 10.75], [4.93, 8.21, 12.35], [3.29, 6.57, 13.99], [4.93, 8.19, 15.61], [3.3, 6.55, 17.29], [4.83, 8.28, 18.76], [-3.84, 4.29, 30.22], [-5.16, 6.91, 30.86], [-5.16, 6.95, 27.75], [-3.84, 4.32, 27.35], [-3.88, 4.29, 24.36], [-5.18, 6.91, 24.7], [-5.38, 6.75, 21.7], [-3.97, 4.15, 21.37], [0.1, 2.97, 30.22], [-1.21, 5.6, 30.86], [-1.22, 5.63, 27.75], [0.1, 3.0, 27.35], [0.07, 2.95, 24.33], [-1.24, 5.59, 24.69], [-1.33, 5.44, 21.68], [-0.13, 2.78, 21.33], [1.42, 6.91, 30.22], [0.1, 9.54, 30.86], [0.1, 9.58, 27.75], [1.41, 6.95, 27.35], [1.37, 6.91, 24.25], [0.06, 9.53, 24.6], [-0.03, 9.37, 21.51], [1.27, 6.68, 21.24], [5.36, 5.6, 30.22], [4.04, 8.23, 30.86], [4.04, 8.26, 27.75], [5.36, 5.63, 27.35], [5.33, 5.61, 24.4], [4.0, 8.23, 24.7], [3.8, 8.05, 21.7], [5.14, 5.42, 21.46], [-2.53, 8.23, 30.22], [2.73, 4.29, 30.86], [2.73, 4.32, 27.75], [-2.53, 8.26, 27.35], [-2.57, 8.21, 24.3], [2.69, 4.29, 24.67], [2.56, 4.01, 21.64], [-2.7, 7.99, 21.31]], "relaxed_positions_A": [[3.29, 9.86, 7.54], [-1.64, 4.93, 9.08], [3.29, 9.86, 10.75], [-1.64, 4.93, 12.35], [3.29, 9.86, 13.99], [-1.65, 4.95, 15.59], [-3.32, 3.34, 17.24], [-1.53, 4.95, 18.68], [-3.29, 6.57, 7.54], [-1.64, 8.22, 9.08], [-3.29, 6.57, 10.75], [-1.64, 8.21, 12.35], [-3.29, 6.57, 13.99], [-1.64, 8.21, 15.64], [-3.29, 6.59, 17.31], [-1.46, 8.19, 18.88], [6.57, 6.57, 7.54], [1.64, 1.64, 9.08], [0.0, 13.14, 10.75], [1.64, 1.64, 12.35], [0.0, 0.0, 13.99], [-4.92, 8.19, 15.59], [6.52, 6.56, 17.3], [1.56, 1.61, 18.84], [-0.0, 3.29, 7.54], [1.64, 4.93, 9.08], [0.0, 3.29, 10.75], [1.64, 4.93, 12.35], [0.0, 3.29, 13.99], [1.66, 4.94, 15.6], [0.01, 3.26, 17.15], [1.62, 4.8, 18.78], [-0.0, 6.57, 7.54], [1.64, 8.22, 9.08], [0.0, 6.57, 10.75], [1.64, 8.21, 12.35], [0.0, 6.57, 13.99], [1.66, 8.22, 15.61], [0.06, 6.6, 17.25], [1.71, 8.33, 18.9], [-0.0, 9.86, 7.54], [-4.93, 4.93, 9.08], [0.0, 9.86, 10.75], [1.64, 11.5, 12.35], [0.0, 9.86, 13.99], [-4.94, 4.95, 15.62], [0.03, 9.87, 17.3], [-5.03, 5.03, 18.9], [3.29, 3.29, 7.54], [4.93, 4.93, 9.08], [-3.29, 9.86, 10.75], [4.93, 4.93, 12.35], [3.29, 3.29, 13.99], [-1.65, 11.49, 15.65], [-3.3, 9.8, 17.28], [-1.73, 11.32, 18.88], [3.29, 6.57, 7.54], [-1.64, 1.64, 9.08], [3.29, 6.57, 10.75], [4.93, 8.21, 12.35], [3.29, 6.57, 13.99], [4.91, 8.2, 15.6], [3.28, 6.55, 17.32], [4.84, 8.31, 18.74], [-3.93, 4.15, 30.27], [-5.24, 6.78, 30.91], [-5.25, 6.81, 27.8], [-3.93, 4.18, 27.39], [-3.95, 4.2, 24.42], [-5.24, 6.83, 24.78], [-5.29, 6.86, 21.75], [-3.9, 4.29, 21.42], [0.02, 2.83, 30.27], [-1.3, 5.46, 30.91], [-1.3, 5.5, 27.8], [0.01, 2.87, 27.39], [0.01, 2.87, 24.44], [-1.31, 5.5, 24.75], [-1.24, 5.57, 21.69], [-0.01, 2.91, 21.45], [1.33, 6.78, 30.27], [0.02, 9.41, 30.91], [0.01, 9.44, 27.8], [1.33, 6.81, 27.39], [1.31, 6.83, 24.4], [0.0, 9.46, 24.71], [0.03, 9.52, 21.62], [1.36, 6.84, 21.39], [5.27, 5.46, 30.27], [3.96, 8.09, 30.91], [3.95, 8.12, 27.8], [5.27, 5.5, 27.39], [5.27, 5.52, 24.44], [3.95, 8.14, 24.77], [3.91, 8.22, 21.72], [5.23, 5.59, 21.46], [-2.61, 8.09, 30.27], [2.64, 4.15, 30.91], [2.64, 4.18, 27.8], [-2.62, 8.12, 27.39], [-2.62, 8.14, 24.42], [2.63, 4.21, 24.74], [2.65, 4.16, 21.69], [-2.63, 8.13, 21.42]], "largest_force_eV_per_A": 0.056}, "run_times": ["structure search with the learned potential PET-MAD and D3 (104 atoms): 117 s on 16 vCPUs (AMD EPYC).", "r²SCAN+rVV10 relaxation of a slab in our DFT code, 5 runs (40 to 104 atoms): 37 to 575 s each on 16 vCPUs (Intel Xeon).", "r²SCAN+rVV10 single point of a slab in our DFT code, 5 runs (40 to 104 atoms): 49 to 306 s each on 16 vCPUs (AMD EPYC, Intel Xeon)."]}